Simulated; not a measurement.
{"property": "adsorption energy", "adsorbate": "HfI4", "adsorbate_name": "hafnium tetraiodide", "adsorbate_formula": "HfI4", "surface": "bare Cu(111)", "series": ["Adsorption of compounds of Hf on bare Cu(111), changing the ligands", "Adsorption of the compounds MI4 on bare Cu(111), changing the central atom M", "Adsorption of HfI4 on the close-packed faces of bare metals, changing the metal", "Adsorption of HfI4 on the metals, nitrides and oxides that meet in selective deposition, changing the surface"], "definition": "The energy of the slab with one adsorbate, less those of the relaxed clean slab and the free adsorbate, so that a negative one means binding. It has no zero-point, thermal or spin–orbit term.", "method": "Plane-wave PAW DFT, with a dipole correction and Gaussian smearing of 0.2 eV, extrapolated to none. r²SCAN+rVV10 relaxed the slabs at a cutoff of 570 eV with a shifted 2×2 mesh, and their energies are single points with a shifted 4×4 mesh. rev-vdW-DF2 and vdW-DF2 each relaxed the lowest structure and its references again, with no search of its own (so a looser form may be lower in it) and with the slab scaled to its own lattice, at 510 eV (570 for vdW-DF2). The free adsorbate is in a box, at Γ with 0.01 eV of smearing. The DFT code's cutoffs are the middle of a smooth edge, and its single points have its search for lower electronic states. The slab's runs have no spin.", "slab": "The slab was cut from the bulk crystal, with 4 atomic layers. The lowest 2 are held at the bulk's places. Its cell has 64 Cu, and one adsorbate on one side, which is 1.14 per nm².", "search": "The learned potential PET-MAD with D3 and another learned potential proposed poses from 208 starts and 48 further moves. DFT took a few steps in 10 trials, and went on to relax 4. The search was for the whole molecule, and didn't look for its reactions, whose products may lie much lower. Starts were put in contact, so a barrier may lie between the gas and a structure here.", "known_errors": "Against 16 measured energies of NH₃ and small organic molecules on Cu, Ag, Au and Pt, r²SCAN+rVV10 failed our check. It missed them by 0.22 eV on average (31% of their mean), always binding too strongly, and changes between like cases by 0.22 eV (42%). The other methods' errors in the energies were 11% in rev-vdW-DF2, 34% in vdW-DF2 and 55% in RPBE (4 cases). None of those adsorbates had Hf. Against the RPA on its own structures, on Cu, Ru, Mo and TiN, r²SCAN+rVV10 bound molecules more strongly by 0.42 eV on average (44%, in 38 cases), and atoms and radicals by 0.45 eV (12%, in 17). rev-vdW-DF2 did so by 21% and 13%. In 70 random cases, two searches that were at least as thorough as this one differed by over 0.05 eV in five (by up to 1.2 eV, or about 50%), and in a sixth only one of them found a minimum with the molecule whole. So a lower structure is missed in a few per cent or more. In 25 cases, 1.3 to 2 times the area moved the energy by 0.02 eV on average (1%), and 0.19 at most. On ten metallic faces two more held layers moved CO's and O's energies by 0.06 eV on average (2%), and by 0.13 at most.", "adsorption_energy_eV": {"r²SCAN+rVV10": -2.82, "rev-vdW-DF2": -2.21, "vdW-DF2": -0.68}, "agreement": "The 3 functionals agree on the sign. They span 2.14 eV, or 76% of r²SCAN+rVV10's value.", "log10_of_the_desorption_rate_per_s": {"about": "Only an estimate, which takes the binding energy for the barrier. Its prefactor of 1e16 per second is assumed, and could be off by two or three powers of ten. Each 0.1 eV of error in the energy is about another, and r²SCAN+rVV10 mostly binds too strongly, so the true rate is probably higher, and may lie outside the range. A reaction may come first.", "150 °C": {"r²SCAN+rVV10": -18, "range_over_the_functionals": [-18, 8]}, "300 °C": {"r²SCAN+rVV10": -9, "range_over_the_functionals": [-9, 10]}}, "in_r²SCAN+rVV10": {"geometry": {"about": "A bond here is a distance within 0.4 Å of the sum of two covalent radii, or 0.3 Å with H.", "binding": "Its Hf is bonded to 4 Cu of the surface; 2 of its I are each bonded to 1 Cu of the surface; 2 of its I are each bonded to 3 Cu of the surface.", "bonds_to_the_surface": {"adsorbate Hf (which had bonds to 4 I) to surface Cu": {"ang": [2.39, 3.2, 3.24, 3.24], "bond_index_ICOBI": [0.6, 0.14, 0.13, 0.13]}, "adsorbate I (which had bonds to 1 Hf) to surface Cu": {"ang": [2.75, 2.76, 2.84, 2.84, 2.91, 2.92, 2.94, 2.97], "bond_index_ICOBI": [0.14, 0.13, 0.1, 0.1, 0.08, 0.09, 0.09, 0.07]}}, "height_of_its_lowest_Hf_over_the_outermost_Cu_ang": 2.13, "its_most_changed_bonds_free_and_adsorbed_ang": {"Hf–I": [[2.661, 2.915], [2.661, 2.907], [2.661, 2.828], [2.661, 2.827]]}, "largest_move_in_the_slab_but_for_H_ang": {"Cu": 0.25}, "shortest_distance_to_its_periodic_images_ang": 4.61}, "parts_of_the_energy_eV": {"straining_the_slab": 0.26, "straining_the_adsorbate": 2.65, "between_its_periodic_images_without_the_slab": -0.06, "joining_the_two_in_those_shapes": -5.67}, "rVV10's_term_within_the_whole_eV": -1.09, "bader_charges_e": {"net_on_the_adsorbate's_atoms": -0.05, "at_its_closest_bonds_before_and_after": {"adsorbate Hf (which had bonds to 4 I)": [2.0, 1.82], "adsorbate I (which had bonds to 1 Hf)": [-0.5, -0.48], "surface Cu": [-0.03, -0.43]}}, "dipole_of_the_free_adsorbate_debye": 0.01, "work_function_clean_and_covered_eV": [4.93, 4.39], "d_band_centre_of_the_clean_site_from_the_fermi_level_eV": {"Cu": -2.6}, "vibrations": {"about": "Harmonic and unscaled. The slab is fixed but for atoms bonded to the adsorbate (unless 6.5 or more times as heavy as their partner), so some modes are partly the slab's. The zero-point change is with all of it fixed. The adsorbed list has only modes with over 12% of their kinetic energy on the adsorbate, so it may lack the Cu–Hf and Cu–I stretching against the surface, in which mostly the slab's lighter atom moves. Modes against the surface are rough, and those under 100 cm⁻¹ aren't listed.", "free_per_cm": [218, 217, 217, 166], "adsorbed_per_cm": [159, 148, 146, 141, 122, 121], "change_of_zero_point_energy_on_adsorption_eV": 0.0}, "other_relaxed_structures": [{"binding": "Its Hf is bonded to 4 Cu of the surface; 1 of its I is bonded to 2 Cu of the surface; 2 of its I are each bonded to 1 Cu of the surface; 1 of its I is bonded to 3 Cu of the surface.", "closest_bonds": ["adsorbate Hf (which had bonds to 4 I) to surface Cu, 2.41 Å", "adsorbate Hf (which had bonds to 4 I) to surface Cu, 2.97 Å"], "energy_from_the_same_zero_eV": -2.81}], "structure": {"about": "In Å, from the slab's nearest atom, with z along the outward normal.", "cell_ang": [[10.07, 0.0, 0.0], [-5.035, 8.721, 0.0], [0.0, 0.0, 27.0]], "adsorbate": ["Hf 0.01 0.04 2.39", "I 1.45 -2.29 3.13", "I 2.45 1.57 2.81", "I -1.44 2.35 3.13", "I -2.43 -1.49 2.79"], "nearest_atoms_of_the_slab": ["Cu 0.00 0.00 0.00", "Cu -1.26 2.17 0.38", "Cu 1.25 -2.17 0.38", "Cu -1.26 -2.19 0.30", "Cu 1.26 2.17 0.30", "Cu -2.52 0.00 0.29", "Cu 3.79 2.19 0.28", "Cu -3.79 -2.19 0.28", "Cu 2.51 0.01 0.28", "Cu -2.51 4.36 0.25", "Cu 3.78 -2.18 0.25", "Cu -3.79 2.18 0.25", "Cu -0.01 4.37 0.25", "Cu 2.51 4.36 0.22", "Cu 0.00 -4.37 0.24"]}}, "as_the_other_functionals_relaxed_it": {"rev-vdW-DF2": {"lattice_longer_by_percent": 1.3, "binding": "Its Hf is bonded to 3 Cu of the surface; 2 of its I are each bonded to 1 Cu of the surface; 1 of its I is bonded to 2 Cu of the surface; 1 of its I is bonded to 3 Cu of the surface.", "bond_from_its_Hf_to_Cu_ang": 2.43}, "vdW-DF2": {"lattice_longer_by_percent": 5.4, "binding": "Its Hf is bonded to 1 Cu of the surface; 3 of its I are each bonded to 1 Cu of the surface.", "bond_from_its_Hf_to_Cu_ang": 2.57}}, "orbital_levels_from_the_vacuum_eV": {"about": "An empty level within 1.2 eV of the vacuum is left out.", "r²SCAN+rVV10": {"free_adsorbate": {"highest_filled": -7.1, "lowest_empty": -3.16}}}, "runs_below": "They are those on the slab with its adsorbate, and any that ran out of memory. The references' had like inputs, and are left out with their warnings. The first steps were stopped after six on purpose, which the DFT code can call a failure.", "run_times": ["relaxations with a learned potential, and not DFT (69 atoms): 35 s on one shared H100.", "search for poses with the learned potential PET-MAD-S 1.6.0 and D3 (69 atoms): 794 s on 16 vCPUs (AMD EPYC).", "r²SCAN+rVV10 first steps from several poses in the DFT code, 3 runs (69 atoms): 224 to 536 s each on 8 vCPUs (AMD EPYC).", "r²SCAN+rVV10 relaxation, 2 runs (69 atoms): 258 to 269 s each on 8 vCPUs (AMD EPYC).", "r²SCAN+rVV10 forces at displaced structures, for vibrations, in the DFT code (69 atoms): 4,655 s on 8 vCPUs (AMD EPYC).", "r²SCAN+rVV10 single point, 2 runs (69 atoms): 243 to 519 s each on 16 vCPUs (AMD EPYC).", "rev-vdW-DF2 relaxation (69 atoms): 123 s on 8 vCPUs (AMD EPYC).", "rev-vdW-DF2 single point (69 atoms): 55 s on 16 vCPUs (AMD EPYC).", "vdW-DF2 relaxation (69 atoms): 355 s on 8 vCPUs (AMD EPYC).", "vdW-DF2 single point (69 atoms): 114 s on 16 vCPUs (AMD EPYC)."]}